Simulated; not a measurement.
{"formula": "Rb2KCdF6", "space_group": "P2_1/c", "property": "plasma frequency and Fermi velocity", "method": {"name": "r²SCAN", "program": "The DFT code and BoltzTraP2 26.3.1", "known_error": "In our tests on 28 metals, its plasma frequencies missed the measured ones by 13% in the median and were mostly too high, most of all in the magnets Fe and FeSn, at 1.7 and 2.6 times the measured."}, "notes": ["BoltzTraP2 interpolated the bands from 391 irreducible k-points. The sums over the Fermi surface are at 300 K, without spin–orbit coupling. The plasma frequency is Drude's, unscreened. All electrons are taken to have one mean free path λ, which isn't calculated. Correlations that make electrons heavier are left out.", "These are the figures of the magnetic order that is given, and can change much with that order.", "The remaining notes are on the crystal's structure and ground state.", "Without a U, r²SCAN can turn an insulating oxide or halide with moments into a metal.", "r²SCAN can give a metal moments that are too large, or that the real one lacks, and can choose the wrong order."], "caution": "The crystal's structure or ground state is in some doubt; see the notes after the results.", "structure": {"cell": {"a": 6.39, "b": 6.535, "c": 11.102, "beta": 124.94}, "sites": [["Rb", "4e", 0.2607, 0.0432, 0.7503], ["K", "2a", 0, 0, 0], ["Cd", "2d", 0.5, 0, 0.5], ["F", "4e", 0.1986, 0.0253, 0.2727], ["F", "4e", 0.268, 0.688, 0.0362], ["F", "4e", 0.3585, 0.2331, 0.0434]], "relaxed_in": "r²SCAN", "starting_structure": "a calculated one from the Alexandria database"}, "values": {"plasma_frequency_eV": 0.8, "rms_fermi_velocity_1e5_m_per_s": 0.68, "resistivity_times_mean_free_path_1e-16_ohm_m2": 54.4, "lowest_plasma_frequency_eV": 0.78, "highest_plasma_frequency_eV": 0.83, "resistivity_times_mean_free_path_along_best_axis_1e-16_ohm_m2": 52.1, "resistivity_times_mean_free_path_along_worst_axis_1e-16_ohm_m2": 56.8, "spin_polarisation_of_current_percent": -100}, "ground_state": {"method": "r²SCAN", "program": "dft", "energy_above_hull_meV_per_atom": 17, "magnetic_order": "ferromagnetic", "kind_of_order_is_decided_in_this_method": false}, "notes_on_the_results": {"notes": ["The plasma frequency is 0.83 eV normal to the ab plane, 0.80 along b and 0.78 along a, with a root mean square of 0.80.", "The resistivity times λ is 52.1 × 10⁻¹⁶ Ω m² normal to the ab plane, 54.5 along b and 56.8 along a, with a harmonic mean of 54.4.", "The mean plasma frequency is 0.00 eV for the majority spin and 0.80 eV for the minority spin, which add in squares. In these sums the two spins have 0.00 and 1.02 states per eV and atom. With one relaxation time, the current's spin polarisation is 100%, in favour of the minority spin.", "The remaining notes are on the crystal's structure and ground state.", "The magnetic order is undecided, since the lowest states are too close to rank with confidence."]}, "run_times": {"this_property": ["r²SCAN single point with band energies, 5 runs (20 atoms, 240 k-points, spin-polarised): from 22 s (bands at 63 k-points) to 2.1 min (bands at 320 k-points) on 16 vCPUs, summing to 4.8 min.", "BoltzTraP2, band interpolation and Boltzmann transport, 3 runs (20 atoms, 4 bands): from 3 s (63 irreducible k-points) to 4 s (391 irreducible k-points) on 4 vCPUs (AMD EPYC), summing to 11 s.", "Together these used 78 vCPU-minutes."]}}